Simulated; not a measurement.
{"step": "C2H5* + O* → C2H4* + OH*", "face": "Ru(0001)", "about": "Part of a network of reactions for the thermal atomic layer deposition of Ru on itself. The slab was cut from the crystal at rev-vdW-DF2's lattice (a = 2.711, c = 4.276 Å), and is 6.4 Å thick, with its lowest 50% of atoms held. In rev-vdW-DF2's tests of this slab with Cl, CO and an adatom, a finer k-mesh than the energies' moved an energy of adsorption by up to 0.01 eV (0.5%), a wider cell (where the site was the same) by 0.01 eV (0.6%), and more held layers by 0.07 eV (3.3%), where the percentages are of those energies' mean size.", "method": "Plane-wave PAW DFT in our DFT code. rev-vdW-DF2 made the structures and vibrations, from starts that learned potentials proposed, and r²SCAN+rVV10, optB88-vdW and RPBE are single points on those structures. optB88-vdW is close kin to rev-vdW-DF2, so their agreement shows little, and RPBE has no dispersion, so it binds large fragments too weakly. A star marks what is adsorbed. Each fragment is alone in its cell on a clean face, where a film that grows is crowded and rough. Energies are electronic, with no zero-point energy unless they say so. The slab is Ru64, with its lowest 32 atoms held, in a cell of 1.02 nm² by 22.5 Å, with a dipole correction. Its k-mesh is 2×2 shifted for structures and 3×3 shifted for energies, which are extrapolated from a Gaussian smearing of 0.2 eV. Each energy had a search for lower electronic states. rev-vdW-DF2's also tested for a magnet, and the other methods have spin only where it found one. Wavenumbers are with the slab held still, so by the reduced mass the stretch of a bond to one of its atoms is too low, by up to about half where that atom is much the lighter. Reactants and products are each at their lowest found, and apart, from runs that aren't among those timed here. Atoms count as bonded within 1.22 times the sum of their covalent radii plus 0.1 Å, and hollows of different stacking aren't told apart.", "search": "The learned potential PET-MAD began 18 scans and 40 guesses with the bonds half made, and refined the lowest, which it also tried at 24 other places. Another learned potential climbed from 32 copies of the lowest tops. DFT tried 3 of the lowest paths, and a lower one may exist. Moves between sites and conformers are taken to be faster than the step. One calculator jumped between all these structures, which is the likely cause of any warning on its trajectory's energy.", "known_errors": ["Against 15 barriers of small molecules on Ru, Rh, Ir and NiAl, derived from measurements (three are those of functionals that match molecular beams, one of them RPBE), the mean absolute error was 0.41 eV (46% of the mean size) in rev-vdW-DF2, 0.50 (55%) in r²SCAN+rVV10, 0.35 (39%) in optB88-vdW and 0.16 (18%) in RPBE. On average rev-vdW-DF2 put the 7 from the gas 0.56 eV (77%) too low, the 5 splittings on the surface 0.29 eV (31%) too low and the 3 recombinations 0.28 eV (22%) too high. In rev-vdW-DF2, 29 differences between them of over 0.2 eV (0.87 on average) were 58% off, and 86% had the right sign. So rev-vdW-DF2 missed our pass mark (0.2 eV and 25%, with differences under 50% off and 85% right in sign). RPBE met it. Trends between faces are barely tested. No measured case had a halogen, a precursor or a large ligand, or was on Mo or a silicide.", "A random 162 steps were searched again on PET-MAD alone, about three times as hard and from another seed. In rev-vdW-DF2 its top was over 0.1 eV lower (about 14% of a typical barrier) in 24, and that much higher in 11. Only 10 of the lower ones were converged saddles that lead to the products, and those were at most 0.5 eV lower.", "As a test of the program alone, VASP made r²SCAN+rVV10 single points on the same structures for 1099 steps of smaller fragments without spin. Its barriers differed from our DFT code's by a mean 0.004 eV (0.6% of their mean size), and by at most 0.03."], "outcome": "The top is a saddle that was converged on DFT's forces, with a negative curvature along its mode. DFT relaxations from its two sides gave the structures before and after it. Those could stop at 0.05 eV/Å, so either may be a shelf and no true minimum.", "top_above_the_reactants_eV": {"rev-vdW-DF2": 1.2, "r²SCAN+rVV10": 1.31, "optB88-vdW": 1.27, "RPBE": 1.31, "range": "0.11 eV, 9% of their mean size (0.11 eV without RPBE)"}, "reaction_energy_eV": {"rev-vdW-DF2": 0.27, "r²SCAN+rVV10": 0.26, "optB88-vdW": 0.35, "RPBE": 0.45, "range": "0.19 eV, 57% of their mean size (0.09 eV without RPBE)", "signs": "agree"}, "rates": {"about": "By transition-state theory, at kT/h over the highest in free energy of the top and the two sides, with no tunnelling, diffusion or count of equivalent paths. Where two fragments meet, a constant is per site, and is to be multiplied by both coverages. The adsorbate's atoms vibrate harmonically on a rigid slab, with imaginary modes and those under 50 cm⁻¹ raised to that, which understates the entropy of what is loosely bound.", "°C": [200, 300, 400], "forward": {"rev-vdW-DF2_zero_point_change_to_the_top_eV": -0.15, "rev-vdW-DF2_prefactor_over_the_top_at_300_°C_per_s": "2.8e+12", "log10_rate_constant_per_s": {"rev-vdW-DF2": [1.2, 3.2, 4.6], "r²SCAN+rVV10": [0.1, 2.3, 3.8], "optB88-vdW": [0.5, 2.6, 4.1], "RPBE": [0.0, 2.2, 3.8], "range": [1.2, 1.0, 0.8], "range_without_RPBE": [1.1, 0.9, 0.8]}}, "backward": {"rev-vdW-DF2_zero_point_change_to_the_top_eV": -0.11, "rev-vdW-DF2_prefactor_over_the_top_at_300_°C_per_s": "4.0e+12", "log10_rate_constant_per_s": {"rev-vdW-DF2": [3.9, 5.4, 6.5], "r²SCAN+rVV10": [2.6, 4.3, 5.6], "optB88-vdW": [4.0, 5.5, 6.6], "RPBE": [4.6, 6.0, 7.0], "range": [2.0, 1.7, 1.4], "range_without_RPBE": [1.4, 1.2, 1.0]}}}, "in_rev-vdW-DF2": {"apart": {"C2H5*": "C to 3 Ru; H to 1 Ru (×2)", "O*": "O to 3 Ru", "C2H4*": "C to 2 Ru (×2); H to 1 Ru (×2)", "OH*": "O to 3 Ru"}, "along_the_path": {"before": {"eV_against_the_top_on_the_structures_mesh": -0.81, "parting_C4–H5_Å": 1.14, "forming_H5–O8_Å": 2.48, "bonded": "C to 3 Ru; C to 1 Ru; O to 3 Ru"}, "top": {"eV_against_the_top_on_the_structures_mesh": 0.0, "parting_C4–H5_Å": 1.42, "forming_H5–O8_Å": 1.35, "bonded": "C to 3 Ru; C to 1 Ru; O to 2 Ru"}, "after": {"eV_against_the_top_on_the_structures_mesh": -0.88, "parting_C4–H5_Å": 3.34, "forming_H5–O8_Å": 0.97, "bonded": "C to 3 Ru; C to 1 Ru; O to 3 Ru"}}, "at_the_top": {"bonds_to_the_slab_Å": {"C1–Ru(s)": [2.16, 2.41, 2.42], "C4–Ru(s)": [2.25], "O8–Ru(s)": [2.04, 2.04]}, "own_bonds_Å": {"C1–H2": 1.13, "C1–H3": 1.13, "C1–C4": 1.49, "C4–H6": 1.1, "C4–H7": 1.1}, "bader_charge_e": -0.92, "bader_charges_e": {"C1": -0.28, "H2": 0.02, "H3": 0.02, "C4": -0.21, "H5": 0.33, "H6": 0.05, "H7": 0.05, "O8": -0.91}, "work_function_eV": {"clean": 5.3, "with_it": 4.81}, "d_band_centre_of_the_bonded_atoms_when_clean_eV": -1.46, "largest_move_of_a_slab_atom_Å": 0.12, "wavenumbers_cm-1": "1477i 122 164 268 294 295 384 425 525 616 675 770 931 1022 1077 1093 1220 1266 1312 1389 2608 2652 2961 3040", "structure_Å": "C1 0.00 0.00 1.77; H2 0.91 0.61 2.06; H3 -0.91 0.60 2.06; C4 0.01 -1.37 2.36; H5 0.01 -2.65 1.73; H6 0.92 -1.59 2.93; H7 -0.91 -1.60 2.93; O8 0.00 -3.98 1.56; Ru(s) 0.01 -1.38 0.12; Ru(s) -1.36 0.94 0.02; Ru(s) 1.37 0.94 0.01; Ru(s) -1.35 -3.82 0.04; Ru(s) 1.35 -3.81 0.04"}}, "run_times": ["a search for a fragment's poses with the learned potential PET-MAD (71 atoms): 97 s on 16 vCPUs (AMD EPYC).", "a search for a step's saddles with the learned potential PET-MAD (72 atoms): 360 s on 16 vCPUs (AMD EPYC).", "rev-vdW-DF2 search for a saddle and its ends in our DFT code, with the learned potential PET-MAD choosing the steps, 2 runs (72 atoms): 380 to 401 s each on 16 vCPUs (AMD EPYC).", "rev-vdW-DF2 relaxation of a slab in our DFT code (64 atoms): 29 s on 16 vCPUs (AMD EPYC).", "rev-vdW-DF2 single point on a slab in our DFT code, with a search for lower electronic states, 3 runs (64 to 72 atoms): 16 to 310 s each on 16 vCPUs (AMD EPYC).", "r²SCAN+rVV10 single point on a slab in our DFT code, with a search for lower electronic states, 2 runs (64 to 72 atoms): 130 to 160 s each on 16 vCPUs (AMD EPYC).", "optB88-vdW single point on a slab in our DFT code, with a search for lower electronic states, 2 runs (64 to 72 atoms): 32 to 42 s each on 16 vCPUs (AMD EPYC).", "RPBE single point on a slab in our DFT code, with a search for lower electronic states, 2 runs (64 to 72 atoms): 24 to 120 s each on 16 vCPUs (AMD EPYC, Intel Xeon).", "searches for saddles and their ends with a learned potential, and not DFT (72 atoms): 12 s on one shared H100.", "rev-vdW-DF2 force constants of an adsorbate by finite differences in our DFT code, 2 runs (72 atoms): 326 to 413 s each on 16 vCPUs (AMD EPYC)."]}